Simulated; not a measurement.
{"formula": "AlPSe4", "space_group": "C2/c", "property": "effective masses", "method": {"name": "r²SCAN+rVV10 without spin–orbit coupling or phonons, as the bare bands' conductivity masses, averaged over each edge's carriers at 300 K", "program": "The DFT code and BoltzTraP2 26.3.1", "known_error": "In our tests against HSE06 with spin–orbit coupling, r²SCAN's mean masses were 8% off for the electrons of 12 semiconductors and 13% off for the holes of nine, which were mostly too light."}, "notes": ["A carrier's mass is the harmonic mean over directions.", "The distance to the next band is the least at one k-point, among the states within 0.1 eV of the edge.", "Coordinates of k are in the reciprocal axes of the conventional cell.", "The remaining notes are on the crystal's structure and ground state.", "The gap in r²SCAN+rVV10 is typically 20 to 30% too narrow, by our tests."], "caution": "The crystal's structure or ground state is in some doubt; see the notes after the results.", "values": {"electron_mass_mₑ": 0.82, "electron_masses_by_direction_mₑ": {"along [10−1]": 0.53, "at 2° from [101]": 1.0, "along b": 1.3}, "electron_density_of_states_mass_mₑ": 0.85, "effective_density_of_conduction_states_at_300_K_per_cm3": 2e+19, "conduction_bottom_at": "zone-boundary point k = (1, 0, 0)", "distance_to_the_next_conduction_band_eV": 0.71, "hole_mass_mₑ": 2.2, "hole_masses_by_direction_mₑ": {"along b": 1.8, "at 19° from the normal to the bc plane": 2.1, "at 19° from c": 3.0}, "hole_density_of_states_mass_mₑ": 3.1, "effective_density_of_valence_states_at_300_K_per_cm3": 1.4e+20, "valence_top_at": "near k = (0.65, 0, −0.34)", "distance_to_the_next_valence_band_eV": 0.0}, "structure": {"cell": {"a": 11.157, "b": 5.969, "c": 11.223, "beta": 115.99}, "sites": [["Al", "4e", 0, 0.0608, 0.25], ["P", "4e", 0, 0.5603, 0.25], ["Se", "8f", 0.046, 0.2113, 0.9211], ["Se", "8f", 0.1722, 0.3333, 0.2953]], "relaxed_in": "r²SCAN+rVV10", "starting_structure": "a calculated one from the Open Quantum Materials Database"}, "ground_state": {"method": "r²SCAN+rVV10", "program": "dft", "energy_above_hull_meV_per_atom": 18, "magnetic_order": "none"}, "notes_on_the_results": {"notes": ["The remaining notes are on the crystal's structure and ground state.", "The crystal's relaxation began in space group P-1 with 12 atoms in the primitive cell, and ended within 0.03 Å of the higher symmetry of space group C2/c.", "The crystal lies 18 meV per atom above another structure of this formula, one built by analogy with a form of AlPS₄, in space group P-42c."]}, "run_times": {"this_property": ["r²SCAN+rVV10 single point with band energies, 5 runs (12 atoms, 32 k-points): from 16 s (bands at 86 k-points) to 33 s (bands at 320 k-points) on 16 vCPUs (AMD EPYC), summing to 1.9 min.", "r²SCAN+rVV10 single point with band energies (12 atoms, 32 k-points, bands at 1 k-point): 9 s on 4 vCPUs (AMD EPYC).", "BoltzTraP2, band interpolation and Boltzmann transport (12 atoms, 4 bands, 606 irreducible k-points): 8 s on 4 vCPUs (AMD EPYC).", "Together these used 32 vCPU-minutes."]}}